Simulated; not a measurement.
{"material": "I-4 Zr₃Te(100) on Pm-3m LaMg(100)", "family": "joints between two conductors", "design": {"substrate": "LaMg", "film": "Zr3Te", "fit": 1}, "method": "One abrupt interface between two stoichiometric slabs in vacuum, at 0 K, with the film strained to the substrate. Indices are on the axes of each space group's standard setting. Each crystal was relaxed beforehand in r²SCAN+rVV10 in VASP. The learned potential PET-MAD ranked its faces and endings, and with D3 chose the arrangement, and but for magnetic metals and some other magnets set the film's thinning and inner displacements and each slab's far face, which DFT holds as they are. r²SCAN+rVV10 in our DFT code (PAW, 480 eV, dipole correction) relaxed up to 6 Å on each side of the interface, and the same atoms of each slab alone, for up to three pairs of endings. The values are those of the pair with the highest work of separation less the cost of its two cuts, which is the potential's less what the bare slabs gain in DFT.", "check_against_measurements": {"summary": "The works were compared with published values for 30 pairs. The 6 pairs of solid elements, whose values rest on estimated surface energies, were 0.27 J/m² off (root mean square), but the 24 of a metal on a carbide, nitride or boride, mostly measured as liquid drops and then raised by 28% (the median by which the solid metals' calculated surface energies exceed their liquids' measured surface tensions), were 1.3 J/m² too high on average, and their differences hardly beat predicting none (1.15 against 1.26 J/m²). The work functions of 41 faces, nearly all of elements, were 0.31 eV off, and 0.11 eV too low on average. Works between other compounds, and the distance, are unchecked. About a fifth of the library was added after this comparison: most of its magnets, ordered alloys and semimetals, every crystal of over 24 atoms, and those with Pr, Nd or a noble gas.", "properties": {"work of separation": {"bar": "missed, with an error in a change of 1.18 J/m², against a bar of 0.45 and 1.44 for predicting no change", "least_change_taken_as_resolved": "1.45 J/m²"}, "contact potential": {"bar": "missed, with an error in a change of 0.41 eV, against a bar of 0.30 and 0.82 for predicting no change", "least_change_taken_as_resolved": "0.45 eV"}}}, "warnings": ["Nothing tests how far the two crystals would react in time, or whether this interface could be grown. Other faces, endings or oxygen contents can give very different values."], "caution": "Some of these results are doubtful; see the notes after them.", "substrate": {"formula": "LaMg", "space_group": "Pm-3m", "lattice_lengths_A": [3.963, 3.963, 3.963], "face": "(100)", "cells_in_the_ending": 1, "outer_planes_before_relaxing": "La, Mg at 2.0 Å", "on_the_relaxed_bare_face": "each element's outermost atom lies at a depth of 0.0 Å for La and 1.9 Å for Mg", "bare_work_function_eV": 2.51}, "film": {"formula": "Zr3Te", "space_group": "I-4", "lattice_lengths_A": [11.365, 11.365, 5.649], "face": "(100)", "cells_in_the_ending": 1, "outer_planes_before_relaxing": "Zr₂, ZrTe at 0.9 Å, ZrTe at 1.5 Å, Zr₂ at 2.2 Å", "on_the_relaxed_bare_face": "each element's outermost atom lies at a depth of 0.0 Å for Zr and 0.1 Å for Te", "note": "The lattice lengths are the unstrained crystal's, and the bare levels the strained film's.", "bare_work_function_eV": 3.25}, "fit": "1 cell of Zr₃Te(100) on 4 of LaMg(100), with [001] along [011], in 62.8 Å² and 72 atoms; the film is strained by −0.8% and −1.4% in the plane and +1.2% along its normal", "values": {"work_of_separation_J_per_m2": 2.28, "shortest_distance_across_A": 3.03, "contact_potential_eV": 0.74}, "standard_errors": {}, "definitions": {"work_of_separation_J_per_m2": "The energy to part the interface into two relaxed slabs, with the film still strained.", "shortest_distance_across_A": "The shortest distance between an atom of the substrate and one of the film.", "contact_potential_eV": "The film's work function less the substrate's, on the bare faces that join."}, "search": ["the learned potential PET-MAD, with D3's dispersion, relaxed 48 placings of 6 pairs of endings, and has a work of separation of 2.37 J/m² for this one", "LaMg ends, before relaxing and in one cell of its face, in La, Mg at 2.0 Å", "Zr₃Te ends, before relaxing and in one cell of its face, in Zr₂, ZrTe at 0.9 Å, ZrTe at 1.5 Å, Zr₂ at 2.2 Å"], "other_endings": ["in the same DFT with Zr₃Te ending in Zr, ZrTe at 0.7 Å, Zr at 0.9 Å, ZrTe at 1.6 Å, which ranks 0.14 J/m² behind: contact potential +0.61 eV and work of separation 2.14 J/m², with a bare work function of 3.11 eV for Zr₃Te and Zr–La nearest across (its joined cell's furthest atom, of La, moved 0.72 Å)", "in the same DFT with LaMg ending in Mg, La at 2.0 Å, which ranks 0.28 J/m² behind: contact potential −0.26 eV and work of separation 1.99 J/m², with a bare work function of 3.51 eV for LaMg and Te–Mg nearest across (its joined cell's furthest atom, of Mg, moved 1.11 Å)"], "bonding": "shortest distance across 3.03 Å (Zr–La, the film's atom first); contacts within 1.17 times their covalent radii and 0.7 Å of both atoms' shortest: Zr–La 17.5 per nm² at 3.03–3.74 Å, Te–La 8.0 per nm² at 3.24–3.59 Å, Zr–Mg 3.2 per nm² at 3.58–3.67 Å", "structure": {"cell_A": [[3.963, 3.963, 0.0], [-7.927, 7.927, 0.0], [0.0, 0.0, 40.96]], "symbols": "Mg La Mg La Mg La Mg La Mg La Mg La Mg La Mg La Mg La Mg La Mg La Mg La Zr Zr Te Zr Zr Te Zr Zr Zr Zr Te Zr Zr Te Zr Zr Zr Zr Te Zr Zr Te Zr Zr Zr Zr Te Zr Zr Te Zr Zr Zr Zr Te Zr Zr Te Zr Zr Zr Zr Te Zr Zr Te Zr Zr", "substrate_atoms": 24, "positions_from_the_learned_potential_A": [[-1.98, 5.94, 6.57], [0.0, 7.92, 8.54], [-1.98, 5.94, 10.53], [-0.1, 7.89, 12.57], [-2.29, 5.95, 14.66], [0.05, 7.48, 16.39], [-1.98, 9.9, 6.57], [-3.96, 7.92, 8.54], [-1.98, 9.91, 10.53], [-3.96, 7.89, 12.49], [-2.02, 9.88, 14.78], [-4.27, 8.11, 16.7], [-5.94, 9.9, 6.57], [-3.96, 11.89, 8.54], [-5.94, 9.91, 10.53], [-7.83, 7.87, 12.52], [-5.88, 9.92, 14.34], [-0.13, 0.42, 16.84], [1.98, 5.94, 6.57], [0.0, 3.96, 8.54], [1.98, 5.94, 10.53], [-0.03, 4.08, 12.43], [-1.79, 1.96, 14.18], [0.12, 4.01, 15.9], [-1.78, 7.22, 34.39], [0.94, 6.39, 34.02], [-3.87, 5.34, 34.14], [-5.26, 8.72, 33.65], [-2.59, 9.79, 32.99], [1.43, 3.54, 33.29], [-1.32, 4.75, 32.68], [-0.42, 1.48, 32.21], [-3.51, 7.19, 31.7], [-0.31, 7.57, 31.58], [-6.23, 7.82, 31.0], [-4.87, 10.38, 30.92], [0.92, 4.67, 30.46], [-1.61, 3.25, 30.18], [-2.01, 9.14, 29.64], [-2.19, 5.97, 29.39], [0.05, 1.2, 29.01], [-4.7, 8.25, 28.53], [2.1, 3.1, 28.19], [0.37, 6.94, 28.12], [-0.58, 3.91, 27.38], [-4.36, 5.68, 27.31], [-3.22, 10.71, 26.98], [-2.29, 7.58, 26.5], [2.45, 5.26, 26.07], [-6.29, 9.44, 25.82], [-0.25, 5.86, 25.29], [-2.83, 4.47, 25.1], [-5.02, 6.66, 24.64], [-3.61, 9.23, 24.46], [-0.0, 3.19, 23.94], [3.72, 4.01, 23.69], [-1.93, 7.17, 23.28], [1.25, 6.25, 22.79], [-3.82, 5.1, 22.46], [-5.56, 8.92, 22.37], [-2.53, 9.9, 21.63], [1.58, 3.67, 21.59], [-1.24, 4.75, 21.22], [-0.33, 1.61, 20.75], [-3.48, 7.25, 20.37], [-0.23, 7.5, 20.08], [-6.2, 7.93, 19.47], [-4.77, 10.41, 19.46], [0.9, 4.7, 19.0], [-1.51, 3.15, 18.57], [-1.91, 9.2, 18.37], [-2.13, 5.99, 18.17]], "relaxed_positions_A": [[-1.98, 5.94, 6.57], [0.0, 7.92, 8.54], [-1.98, 5.94, 10.53], [-0.08, 7.91, 12.57], [-2.28, 6.05, 14.65], [0.1, 7.51, 16.41], [-1.98, 9.9, 6.57], [-3.96, 7.92, 8.54], [-1.98, 9.91, 10.53], [-3.96, 7.92, 12.46], [-2.01, 9.88, 14.77], [-4.24, 8.14, 16.7], [-5.94, 9.9, 6.57], [-3.96, 11.89, 8.54], [-5.94, 9.91, 10.53], [-7.84, 7.87, 12.52], [-5.87, 9.94, 14.36], [-0.11, 0.41, 16.79], [1.98, 5.94, 6.57], [0.0, 3.96, 8.54], [1.98, 5.94, 10.53], [-0.03, 4.05, 12.44], [-1.85, 1.93, 14.17], [0.01, 4.03, 15.92], [-1.78, 7.18, 34.45], [0.94, 6.35, 34.08], [-3.87, 5.3, 34.2], [-5.26, 8.68, 33.7], [-2.59, 9.75, 33.05], [1.43, 3.51, 33.35], [-1.32, 4.72, 32.74], [-0.42, 1.44, 32.27], [-3.51, 7.16, 31.75], [-0.31, 7.54, 31.63], [-6.23, 7.78, 31.06], [-4.87, 10.34, 30.98], [0.92, 4.64, 30.52], [-1.61, 3.22, 30.24], [-2.01, 9.1, 29.7], [-2.19, 5.94, 29.44], [0.05, 1.16, 29.06], [-4.7, 8.22, 28.59], [2.1, 3.07, 28.25], [0.37, 6.9, 28.18], [-0.58, 3.87, 27.44], [-4.36, 5.64, 27.37], [-3.22, 10.67, 27.04], [-2.29, 7.54, 26.56], [2.45, 5.23, 26.13], [-6.29, 9.41, 25.88], [-0.25, 5.83, 25.35], [-2.83, 4.43, 25.16], [-5.02, 6.62, 24.7], [-3.61, 9.2, 24.51], [-0.0, 3.15, 23.99], [3.72, 3.98, 23.75], [-1.89, 7.18, 23.32], [1.26, 6.23, 22.84], [-3.81, 5.13, 22.5], [-5.56, 8.85, 22.43], [-2.54, 9.87, 21.65], [1.59, 3.61, 21.66], [-1.21, 4.74, 21.29], [-0.34, 1.58, 20.79], [-3.48, 7.25, 20.38], [-0.21, 7.49, 20.14], [-6.2, 7.91, 19.48], [-4.78, 10.42, 19.46], [0.96, 4.68, 19.04], [-1.5, 3.15, 18.65], [-1.94, 9.18, 18.38], [-2.09, 5.97, 18.22]], "largest_force_eV_per_A": 0.028}, "notes_on_the_results": {"warnings": ["In the joined cell, through much of the slab of LaMg, some distances between neighbours have changed by about 0.3 Å beyond any strain, so it may no longer have the structure that is named."]}, "run_times": ["structure search with the learned potential PET-MAD and D3 (72 atoms): 158 s on 16 vCPUs (AMD EPYC).", "r²SCAN+rVV10 relaxation of a slab in our DFT code, 4 runs (48 to 72 atoms): 84 to 234 s each on 16 vCPUs (AMD EPYC, Intel Xeon).", "r²SCAN+rVV10 single point of a slab in our DFT code, 4 runs (48 to 72 atoms): 81 to 236 s each on 16 vCPUs (AMD EPYC).", "r²SCAN+rVV10 relaxation of a slab in our DFT code, 3 runs (24 to 72 atoms): 36 to 1,062 s each on 16 vCPUs (AMD EPYC, Intel Xeon).", "r²SCAN+rVV10 single point of a slab in our DFT code, 3 runs (24 to 72 atoms): 55 to 783 s each on 16 vCPUs (AMD EPYC)."]}